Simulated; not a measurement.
{"formula": "GdPdSn", "space_group": "Pnma", "property": "magnetic ground state among collinear orders", "method": {"name": "r²SCAN", "program": "dft", "known_error": "On compounds whose moments are Gd's in our tests, it told rightly whether a magnet has a net moment or is an antiferromagnet in 74 of 88, and gave a net moment to 14 of the 68 antiferromagnets. Its competing phases and elements may have used one too. Put on one zero, their energies agreed within 0.13 meV per atom in nine of ten, but about one magnetic run in fifty ended in another state."}, "notes": ["The moments are spins alone, and a site's is that within a sphere whose radius is about 0.4 of its atom's shortest bond.", "The values with spin–orbit coupling rest on a further run, with no atom moved and the spins started along c. All the others leave it out.", "r²SCAN can choose the wrong magnetic order in a metal."], "caution": "Some of these results are doubtful; see the notes after them.", "values": {"magnetic_order": "antiferromagnetic", "kind_of_order_is_decided_in_this_method": true, "net_moment_μB_per_formula_unit": 0.0, "site_moments_μB": {"Gd": [7.12, -7.12]}, "with_spin_orbit": {"sizes_of_spin_moments_μB": {"Gd": 7.09}}, "without_it_on_the_same_k_points": {"sizes_of_spin_moments_μB": {"Gd": 7.12}}, "list_of_orders": [{"order": "the ground state's order (spins opposed in none of the Gd–Gd pairs at 3.72 Å and half at 4.00 Å)", "energy_meV_per_magnetic_atom": -10.4}, {"order": "spins opposed in all of the Gd–Gd pairs at 3.72 Å and none at 4.00 Å", "energy_meV_per_magnetic_atom": -6.7}, {"order": "spins opposed in half of the Gd–Gd pairs at 3.72 Å and half at 4.00 Å", "energy_meV_per_magnetic_atom": -6.5}, {"order": "spins opposed in none of the Gd–Gd pairs at 3.72 Å and all at 4.00 Å", "energy_meV_per_magnetic_atom": -5.1}, {"order": "parallel spins", "energy_meV_per_magnetic_atom": 0}]}, "structure": {"cell": {"a": 7.31, "b": 4.646, "c": 7.942}, "sites": [["Gd", "4c", -0.0109, 0.25, 0.2048], ["Pd", "4c", 0.2022, 0.25, 0.5838], ["Sn", "4c", 0.308, 0.25, 0.912]], "relaxed_in": "r²SCAN", "starting_structure": "a measured one from the Crystallography Open Database"}, "measured": ["The measured magnetic order is antiferromagnetic, down to 4.2 K, by magnetic susceptibility (Adroja and Malik, Physical Review B, 1992).", "A real order can be non-collinear, or repeat over a longer distance than any of the few arrangements that are calculated."], "ground_state": {"method": "r²SCAN", "program": "dft", "energy_above_hull_meV_per_atom": 0}, "notes_on_the_results": {"notes": ["By their coarse meshes of k-points, the list's energies can be several meV off.", "Learned potentials relaxed some other structures of this formula and put them higher, and DFT didn't calculate them, so one may still be lower.", "Spins are parallel out to 3.72 Å, and opposed in half of the Gd–Gd pairs at 4.00 Å and in all at 4.65 Å. The spins form (010) layers 2.3 Å apart, two up and two down.", "This is the lowest state found from 11 collinear starts. The list's distances and energies, per Gd, are from rougher runs with fewer k-points, on the structure relaxed from parallel spins. With the full k-points, and relaxed only where that promised a gain, this state lies 9.0 meV per Gd below parallel spins. Relaxing this order promised next to no gain, so its structure is the one to which the parallel start relaxed. The list leaves out further states, from −5.1 up."]}}